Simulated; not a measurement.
{"formula": "Ag2(O2)F3", "space_group": "P-1", "property": "altermagnetism and spin splitting", "method": {"name": "r²SCAN", "program": "dft", "known_error": "Its classing of a given order agreed with a second analysis for all 137 antiferromagnets in our tests, so it is as sure as the calculated order and structure."}, "notes": ["These values belong to the calculated collinear order, which may well not be the real one, and another order would have others.", "The remaining notes are on the crystal's structure and ground state.", "r²SCAN can give a metal moments that are too large, or that the real one lacks, and can choose the wrong order."], "caution": "The crystal's structure or ground state is in some doubt; see the notes after the results.", "values": {"is_altermagnet": false, "largest_spin_moment_within_a_sphere_μB": 0.47}, "structure": {"cell": {"a": 3.689, "b": 5.72, "c": 4.777, "alpha": 76.64, "beta": 83.76, "gamma": 84.52}, "sites": [["Ag", "2i", 0.331, 0.2935, 0.8474], ["O", "2i", 0.4013, 0.9382, 0.4577], ["F", "1a", 0, 0, 0], ["F", "2i", 0.2387, 0.4649, 0.2423]], "relaxed_in": "r²SCAN", "starting_structure": "a calculated one from the Alexandria database"}, "ground_state": {"method": "r²SCAN", "program": "dft", "energy_above_hull_meV_per_atom": 77, "magnetic_order": "antiferromagnetic", "kind_of_order_is_decided_in_this_method": false}, "notes_on_the_results": {"notes": ["In the calculated order, spins are parallel out to 1.22 Å, and opposed in all of the O–O pairs at 2.98 Å and in all at 3.69 Å. The real crystal's pattern can be another.", "It isn't an altermagnet, since a translation takes one spin's atoms to the other's, which makes the two spins' bands the same at every k-point. None of the orders that were searched is one.", "The remaining notes are on the crystal's structure and ground state.", "The magnetic order is undecided, since the lowest states are too close to rank with confidence.", "The crystal's O₂ or O₃ groups have unpaired electrons, which r²SCAN spreads into a band. The superoxides of K, Rb and Cs are really insulators (Kováčik et al., 2012, arXiv:1206.1423), and this crystal may well be one too."]}}